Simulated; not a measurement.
{"formula": "KCoF3", "space_group": "Pm-3m", "property": "the optical frequencies, with the atoms that move in each", "method": {"name": "lattice dynamics at Γ, starting from the crystal as relaxed in AM05", "program": "VASP 6.6.1", "run_in": "AM05", "as_run": ["VASP calculated the vibrations at Γ from displacements in AM05, for the relaxed crystal, in its magnetic order and averaged over that order's domains."], "in_general": "The harmonic frequencies at the zone centre of the primitive cell are calculated in the ground state's own method and magnetic order, for a metal or an insulator. They leave out the longitudinal shift, anharmonicity and the rest of the zone, so they can't show that a crystal is stable. Against 15 or more crystals' measurements, r²SCAN's and HSE06's highest frequency was typically 2 or 3% off, more if soft. Our DFT code gives the force constants, or VASP the forces on displaced atoms, from which our own scripts take them. The scripts impose the crystal's symmetry and the acoustic sum rule, and find the modes.", "caveats": ["The ground state's runs didn't search the filling of the open d or f shell, so a state of lower energy, perhaps with a gap, may have been missed."]}, "notes": ["VASP calculated the vibrations at Γ from displacements in AM05, for the relaxed crystal, in its magnetic order and averaged over that order's domains."], "structure": {"cell": {"a": 4.045}, "sites": [["K", "1a", 0, 0, 0], ["Co", "1b", 0.5, 0.5, 0.5], ["F", "3c", 0, 0.5, 0.5]], "relaxed_in": "AM05", "starting_structure": "a measured one from the Crystallography Open Database"}, "values": {"lowest_optical_vibration_at_Γ_in_cm⁻¹": 121, "highest_vibration_at_Γ_without_the_longitudinal_shift_in_cm⁻¹": 409}, "notes_on_the_results": {"notes": ["Optical vibrations at Γ in cm⁻¹, each with the element that has the largest share of its kinetic energy: 121 (×3, 75% K), 172 (×3, 100% F), 223 (×3, 66% F), 409 (×3, 85% F).", "Each element's frequency in cm⁻¹, if one of its atoms moved in every primitive cell, all in step, with the other atoms held, as a root mean square over sites and directions: K 104, Co 211 and F 262. The root mean square of all the frequencies at Γ, with the three acoustic ones as zero, is 229 cm⁻¹."]}, "run_times": {"this_calculation": ["VASP, AM05 forces in one displaced cell for Γ phonons, 8 runs (10 atoms, 648 k-points, spin-polarised): 4.0 to 11 min each on 16 vCPUs, summing to 53 min."]}}